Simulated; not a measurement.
{"formula": "K2LiPa3S8", "space_group": "Cm", "property": "magnetic ground state among collinear orders", "method": {"name": "r²SCAN+rVV10", "program": "dft", "known_error": "On compounds of Ce, Yb and the actinides in our tests, it told rightly whether a magnet has a net moment or is an antiferromagnet in 29 of 41, and gave moments to 30 of 43 that have no magnetic order. Its competing phases and elements may have used any of our builds. Put on one zero, their energies agreed within 0.13 meV per atom in nine of ten, but about one magnetic run in fifty ended in another state."}, "notes": ["The moments are spins alone, and a site's is that within a sphere whose radius is about 0.4 of its atom's shortest bond.", "A label such as Pa2 counts that element's sites, in the structure's order.", "The values with spin–orbit coupling rest on a further run, with no atom moved and the spins started along c. All the others leave it out.", "The polarisation is averaged over about 0.1 eV.", "Few compounds of Pa have been made, so a missing competing phase is likelier than usual.", "A partly filled 5f shell has several states in r²SCAN, and a calculation can end in one that is up to 0.1 eV per atom above the lowest, with another gap and another ranking of the magnetic orders. An order of the 5f electrons can distort a crystal far more here than it really does: in our tests it strained a cubic one by 3.5%.", "The moments on protactinium are the spins alone, without the orbital moment, which opposes the spin and is usually as large or larger. The real moments on protactinium, and their order, may be quite different, or they may vanish.", "r²SCAN+rVV10 can give a metal moments that are too large, or that the real one lacks, and can choose the wrong order."], "caution": "Some of these results are doubtful; see the notes after them.", "structure": {"cell": {"a": 13.994, "b": 7.916, "c": 7.774, "beta": 107.17}, "sites": [["K", "2a", 0, 0, 0], ["K", "2a", 0.3397, 0, 0.0054], ["Li", "2a", 0.4319, 0, 0.522], ["Pa", "2a", 0.9165, 0, 0.4836], ["Pa", "4b", 0.1698, 0.2523, 0.4942], ["S", "2a", 0.1158, 0, 0.6917], ["S", "2a", 0.2118, 0, 0.2987], ["S", "2a", 0.6269, 0, 0.6865], ["S", "2a", 0.7197, 0, 0.2926], ["S", "4b", 0.3641, 0.2551, 0.6834], ["S", "4b", 0.4761, 0.2512, 0.3019]], "relaxed_in": "r²SCAN+rVV10", "starting_structure": "a calculated one from the Alexandria database"}, "values": {"magnetic_order": "ferromagnetic", "kind_of_order_is_decided_in_this_method": false, "net_moment_μB_per_formula_unit": 2.0, "magnetisation_T": 0.057, "site_moments_μB": {"Pa2": 0.49, "Pa1": 0.8}, "spin_polarisation_at_fermi_level_percent": 100, "whole_band_gap_of_the_insulating_spin_eV": 2.64, "with_spin_orbit": {"sizes_of_spin_moments_μB": {"Pa": {"from": 0.42, "to": 0.69}}, "net_spin_moment_μB_per_formula_unit": 1.78}, "without_it_on_the_same_k_points": {"sizes_of_spin_moments_μB": {"Pa": {"from": 0.54, "to": 0.65}}, "net_spin_moment_μB_per_formula_unit": 2.0}}, "ground_state": {"method": "r²SCAN+rVV10", "program": "dft", "energy_above_hull_meV_per_atom": 86}, "notes_on_the_results": {"notes": ["By their coarse meshes of k-points, the list's energies can be several meV off.", "The runs in the list of orders had another structure, spin state or filling of the orbitals than the ground state, so their energies don't measure the coupling of its spins.", "The crystal's relaxation began in space group R3m with 14 atoms in the primitive cell, and didn't keep that symmetry.", "The magnetic order is undecided, since an order that lay near or below parallel spins in rougher runs has no final run on this structure. The values are for the lowest that has one.", "This is the lowest state found from 13 collinear starts. The list's distances and energies, per Pa, are from rougher runs with fewer k-points, on one structure from earlier in the search, far from the final one. With the two compared states relaxed and with the full k-points, the best other state (spins opposed in 2/3 of the pairs at 4.00 Å and 2/3 at 8.13 Å) lies 8.1 meV per Pa higher. The list leaves out further states, from +0.6 up.", "Parallel spins gain 86 meV per Pa by a distortion that changes the crystal's symmetry, to which an opposed order led. Much of that gain may come from another filling of the f orbitals, and not from the atoms' moves.", "Another order, which lay level with parallel spins in the rougher runs, has no final run on this state's structure. So their lead may be smaller.", "The ground state's Fermi level lies about 0.3 eV above a gap of about 1.8 eV, with 2 electrons between them for every 14 atoms. It is a half-metal, with its gap in the minority spin. r²SCAN puts the filled 5f levels of protactinium too high and the empty ones too low, which can close a gap, and then makes its magnetic order and spin polarisation unreliable.", "Spin–orbit coupling takes the ground state's density of states at the Fermi level from 0.26 to 0.35 per eV per atom."]}}